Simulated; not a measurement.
{"series": "Ti(CH3)2Cp2* + H* → Ti(CH3)Cp2* + CH4* (Cp is cyclopentadienyl, C5H5), on the clean faces of conductors", "what_changes": "the face", "about": "These values are gathered from the members' own records, and the series may have further members that aren't given here. A pair of members is compared in the methods that have both. The methods disagree on it if two put it in opposite orders, each by more than any stated margin, and it's otherwise too close to tell if one is within that margin. Signs are counted likewise. A percentage is null where the mean size is within the margin. Agreement between methods doesn't show that they're right.", "quantities": [{"quantity": "the reaction's energy, in eV", "methods_and_checks": ["Plane-wave PAW DFT. rev-vdW-DF2 made the structures and vibrations, from starts that learned potentials proposed, and r²SCAN+rVV10, optB88-vdW and RPBE are single points on those structures. optB88-vdW is close kin to rev-vdW-DF2, so their agreement shows little, and RPBE has no dispersion, so it binds large fragments too weakly. A star marks what is adsorbed. Each fragment is alone in its cell on a clean face, where a film that grows is crowded and rough. Energies are electronic, with no zero-point energy unless they say so. Against 9 binding energies of H, O and small molecules on Ru, Rh and Ir, derived from measurements, the mean absolute error was 0.33 eV (29% of the mean size) in rev-vdW-DF2, 0.49 (43%) in r²SCAN+rVV10, 0.33 (29%) in optB88-vdW and 0.29 (25%) in RPBE. In rev-vdW-DF2, all of them were too strong. RPBE's error is mostly that of NH₃ and two alkanes, which it binds too weakly or not at all. In rev-vdW-DF2, 7 differences between them of over 0.2 eV (0.61 on average) were 25% off, and 100% had the right sign. So rev-vdW-DF2 missed our pass mark (0.2 eV and 25%, with differences under 50% off and 85% right in sign). Trends between faces are barely tested. No measured case had a halogen, a precursor or a large ligand, or was on Mo or a compound. In all 26 whole reactions that were checked against tabulated enthalpies (of metal halides, carbonyls and RuO₄), all four methods put the way from the gaseous precursor to the film too far uphill, by a mean 1.6 to 1.9 eV a molecule (47% to 57% of the mean size). Their spread doesn't show this error, and how it's shared among the steps is unknown."], "members": [{"member": "Al₃Ti(110)", "note": "Ti(CH3)2Cp2* is taken as it lands from the gas, with no full bond from its Ti to the slab. A form with one may be much lower, and may be the one in which it lands on another face.", "rev-vdW-DF2": -0.89, "r²SCAN+rVV10": -0.79, "optB88-vdW": -0.82, "RPBE": -0.67}, {"member": "C49-TiSi₂(021)", "note": "Ti(CH3)2Cp2* is taken as it lands from the gas, with no full bond from its Ti to the slab. A form with one may be much lower, and may be the one in which it lands on another face.", "rev-vdW-DF2": -0.08, "r²SCAN+rVV10": -0.11, "optB88-vdW": -0.08, "RPBE": -0.5}, {"member": "C54-TiSi₂(111)", "note": "Ti(CH3)2Cp2* is taken as it lands from the gas, with no full bond from its Ti to the slab. A form with one may be much lower, and may be the one in which it lands on another face.", "rev-vdW-DF2": -0.98, "r²SCAN+rVV10": -0.94, "optB88-vdW": -0.96, "RPBE": -1.0}, {"member": "C54-TiSi₂(131)", "note": "Ti(CH3)2Cp2* is taken as it lands from the gas, with no full bond from its Ti to the slab. A form with one may be much lower, and may be the one in which it lands on another face. Ti(CH3)Cp2* has a ring that lies on the slab, and holds its Ti by only one carbon, so it's well on the way to splitting.", "rev-vdW-DF2": -1.56, "r²SCAN+rVV10": -1.52, "optB88-vdW": -1.46, "RPBE": -1.0}, {"member": "TiN(100)", "note": "Ti(CH3)2Cp2* is taken as it lands from the gas, with no full bond from its Ti to the slab. A form with one may be much lower, and may be the one in which it lands on another face.", "rev-vdW-DF2": -1.48, "r²SCAN+rVV10": -1.44, "optB88-vdW": -1.42, "RPBE": -0.46}, {"member": "TiSi(210)", "note": "Ti(CH3)2Cp2* is taken as it lands from the gas, with no full bond from its Ti to the slab. A form with one may be much lower, and may be the one in which it lands on another face.", "rev-vdW-DF2": -0.95, "r²SCAN+rVV10": -0.93, "optB88-vdW": -0.89, "RPBE": -0.65}, {"member": "Ti₅Si₃(0001)", "note": "Ti(CH3)2Cp2* is taken as it lands from the gas, with no full bond from its Ti to the slab. A form with one may be much lower, and may be the one in which it lands on another face. Ti(CH3)2Cp2* has no spin in r²SCAN+rVV10, which would make the slab a stronger magnet. Its energy includes rev-vdW-DF2's change with spin less the clean slab's, of -0.02 eV. Ti(CH3)2Cp2* had the program's warning on its electronic state: unconfirmed state. H* has no spin in r²SCAN+rVV10, which would make the slab a stronger magnet. Its energy includes rev-vdW-DF2's change with spin less the clean slab's, of -0.03 eV. H* had the program's warning on its electronic state: changed order, unconfirmed state. Ti(CH3)Cp2* has no spin in r²SCAN+rVV10, which would make the slab a stronger magnet. Its energy includes rev-vdW-DF2's change with spin less the clean slab's, of -0.02 eV. Ti(CH3)Cp2* had the program's warning on its electronic state: unconfirmed state. Ti(CH3)Cp2* has a ring that lies on the slab, and holds its Ti by only one carbon, so it's well on the way to splitting. CH4* has no spin in r²SCAN+rVV10, which would make the slab a stronger magnet. Its energy includes rev-vdW-DF2's change with spin less the clean slab's, of -0.01 eV. CH4* had the program's warning on its electronic state: unconfirmed state.", "rev-vdW-DF2": -1.28, "r²SCAN+rVV10": -1.12, "optB88-vdW": -1.01, "RPBE": -0.38}], "agreement": {"margin": 0.05, "all methods but RPBE": {"on_each_member's_sign": {"agree": 7, "disagree": 0}, "on_each_pair's_order": {"agree": 18, "disagree": 0, "too_close_to_tell": 3}}, "all methods": {"on_each_member's_sign": {"agree": 7, "disagree": 0}, "on_each_pair's_order": {"agree": 9, "disagree": 7, "too_close_to_tell": 5}}, "r²SCAN+rVV10 against rev-vdW-DF2": {"on_each_member's_sign": {"agree": 7, "disagree": 0}, "on_each_pair's_order": {"agree": 20, "disagree": 0, "too_close_to_tell": 1}, "mean_difference": 0.0529, "mean_absolute_difference_as_percent_of_the_mean_size": 6.0, "mean_absolute_difference_in_changes_between_members_as_percent_of_their_mean_size": 12.3}, "optB88-vdW against rev-vdW-DF2": {"on_each_member's_sign": {"agree": 7, "disagree": 0}, "on_each_pair's_order": {"agree": 18, "disagree": 0, "too_close_to_tell": 3}, "mean_difference": 0.0829, "mean_absolute_difference_as_percent_of_the_mean_size": 8.0, "mean_absolute_difference_in_changes_between_members_as_percent_of_their_mean_size": 16.5}, "RPBE against rev-vdW-DF2": {"on_each_member's_sign": {"agree": 7, "disagree": 0}, "on_each_pair's_order": {"agree": 10, "disagree": 7, "too_close_to_tell": 4}, "mean_difference": 0.366, "mean_absolute_difference_as_percent_of_the_mean_size": 47.6, "mean_absolute_difference_in_changes_between_members_as_percent_of_their_mean_size": 109.2}}}, {"quantity": "the barrier, as the rise from the reactants to the highest of them, the top and the products, in eV", "methods_and_checks": ["Plane-wave PAW DFT. rev-vdW-DF2 made the structures and vibrations, from starts that learned potentials proposed, and r²SCAN+rVV10, optB88-vdW and RPBE are single points on those structures. optB88-vdW is close kin to rev-vdW-DF2, so their agreement shows little, and RPBE has no dispersion, so it binds large fragments too weakly. A star marks what is adsorbed. Each fragment is alone in its cell on a clean face, where a film that grows is crowded and rough. Energies are electronic, with no zero-point energy unless they say so. Against 15 barriers of small molecules on Ru, Rh, Ir and NiAl, derived from measurements (three are those of functionals that match molecular beams, one of them RPBE), the mean absolute error was 0.41 eV (46% of the mean size) in rev-vdW-DF2, 0.50 (55%) in r²SCAN+rVV10, 0.35 (39%) in optB88-vdW and 0.16 (18%) in RPBE. On average rev-vdW-DF2 put the 7 from the gas 0.56 eV (77%) too low, the 5 splittings on the surface 0.29 eV (31%) too low and the 3 recombinations 0.28 eV (22%) too high. In rev-vdW-DF2, 29 differences between them of over 0.2 eV (0.87 on average) were 58% off, and 86% had the right sign. So rev-vdW-DF2 missed our pass mark (0.2 eV and 25%, with differences under 50% off and 85% right in sign). RPBE met it. Trends between faces are barely tested. No measured case had a halogen, a precursor or a large ligand, or was on Mo or a silicide. In all 26 whole reactions that were checked against tabulated enthalpies (of metal halides, carbonyls and RuO₄), all four methods put the way from the gaseous precursor to the film too far uphill, by a mean 1.6 to 1.9 eV a molecule (47% to 57% of the mean size). Their spread doesn't show this error, and how it's shared among the steps is unknown."], "members": [{"member": "Al₃Ti(110)", "note": "Ti(CH3)2Cp2* is taken as it lands from the gas, with no full bond from its Ti to the slab. A form with one may be much lower, and may be the one in which it lands on another face. The top has a moment in r²SCAN+rVV10 that differs from rev-vdW-DF2's by over 2 μB, so that energy may include the slab's own magnetism.", "rev-vdW-DF2": 1.36, "r²SCAN+rVV10": 1.27, "optB88-vdW": 1.38, "RPBE": 1.27}, {"member": "C49-TiSi₂(021)", "note": "Ti(CH3)2Cp2* is taken as it lands from the gas, with no full bond from its Ti to the slab. A form with one may be much lower, and may be the one in which it lands on another face. ", "rev-vdW-DF2": 1.4, "r²SCAN+rVV10": 1.56, "optB88-vdW": 1.37, "RPBE": 0.93}, {"member": "C54-TiSi₂(111)", "note": "Ti(CH3)2Cp2* is taken as it lands from the gas, with no full bond from its Ti to the slab. A form with one may be much lower, and may be the one in which it lands on another face.", "rev-vdW-DF2": 0.95, "r²SCAN+rVV10": 0.97, "optB88-vdW": 1.04, "RPBE": 0.97}, {"member": "C54-TiSi₂(131)", "note": "On the lowest proposed path DFT couldn't converge this step's saddle, so the barrier is only an estimate, which may be too high or too low. Ti(CH3)2Cp2* is taken as it lands from the gas, with no full bond from its Ti to the slab. A form with one may be much lower, and may be the one in which it lands on another face. Ti(CH3)Cp2* has a ring that lies on the slab, and holds its Ti by only one carbon, so it's well on the way to splitting.", "rev-vdW-DF2": 1.05, "r²SCAN+rVV10": 0.92, "optB88-vdW": 1.05, "RPBE": 0.61}, {"member": "TiN(100)", "note": "Ti(CH3)2Cp2* is taken as it lands from the gas, with no full bond from its Ti to the slab. A form with one may be much lower, and may be the one in which it lands on another face.", "rev-vdW-DF2": 0.88, "r²SCAN+rVV10": 0.87, "optB88-vdW": 1.0, "RPBE": 0.91}, {"member": "TiSi(210)", "note": "Ti(CH3)2Cp2* is taken as it lands from the gas, with no full bond from its Ti to the slab. A form with one may be much lower, and may be the one in which it lands on another face.", "rev-vdW-DF2": 0.98, "r²SCAN+rVV10": 1.03, "optB88-vdW": 1.03, "RPBE": 0.77}, {"member": "Ti₅Si₃(0001)", "note": "Ti(CH3)2Cp2* is taken as it lands from the gas, with no full bond from its Ti to the slab. A form with one may be much lower, and may be the one in which it lands on another face. Ti(CH3)2Cp2* has no spin in r²SCAN+rVV10, which would make the slab a stronger magnet. Its energy includes rev-vdW-DF2's change with spin less the clean slab's, of -0.02 eV. Ti(CH3)2Cp2* had the program's warning on its electronic state: unconfirmed state. H* has no spin in r²SCAN+rVV10, which would make the slab a stronger magnet. Its energy includes rev-vdW-DF2's change with spin less the clean slab's, of -0.03 eV. H* had the program's warning on its electronic state: changed order, unconfirmed state. Ti(CH3)Cp2* has no spin in r²SCAN+rVV10, which would make the slab a stronger magnet. Its energy includes rev-vdW-DF2's change with spin less the clean slab's, of -0.02 eV. Ti(CH3)Cp2* had the program's warning on its electronic state: unconfirmed state. Ti(CH3)Cp2* has a ring that lies on the slab, and holds its Ti by only one carbon, so it's well on the way to splitting. CH4* has no spin in r²SCAN+rVV10, which would make the slab a stronger magnet. Its energy includes rev-vdW-DF2's change with spin less the clean slab's, of -0.01 eV. CH4* had the program's warning on its electronic state: unconfirmed state. The top has no spin in r²SCAN+rVV10, which would make the slab a stronger magnet. Its energy includes rev-vdW-DF2's change with spin less the clean slab's, of -0.06 eV. The top had the program's warning on its electronic state: unconfirmed state.", "rev-vdW-DF2": 2.34, "r²SCAN+rVV10": 2.53, "optB88-vdW": 2.29, "RPBE": 1.75}], "agreement": {"margin": 0.05, "all methods but RPBE": {"on_each_member's_sign": {"agree": 7, "disagree": 0}, "on_each_pair's_order": {"agree": 14, "disagree": 1, "too_close_to_tell": 6}}, "all methods": {"on_each_member's_sign": {"agree": 7, "disagree": 0}, "on_each_pair's_order": {"agree": 12, "disagree": 6, "too_close_to_tell": 3}}, "r²SCAN+rVV10 against rev-vdW-DF2": {"on_each_member's_sign": {"agree": 7, "disagree": 0}, "on_each_pair's_order": {"agree": 16, "disagree": 1, "too_close_to_tell": 4}, "mean_difference": 0.0271, "mean_absolute_difference_as_percent_of_the_mean_size": 7.3, "mean_absolute_difference_in_changes_between_members_as_percent_of_their_mean_size": 26.9}, "optB88-vdW against rev-vdW-DF2": {"on_each_member's_sign": {"agree": 7, "disagree": 0}, "on_each_pair's_order": {"agree": 14, "disagree": 0, "too_close_to_tell": 7}, "mean_difference": 0.0286, "mean_absolute_difference_as_percent_of_the_mean_size": 4.0, "mean_absolute_difference_in_changes_between_members_as_percent_of_their_mean_size": 14.1}, "RPBE against rev-vdW-DF2": {"on_each_member's_sign": {"agree": 7, "disagree": 0}, "on_each_pair's_order": {"agree": 13, "disagree": 4, "too_close_to_tell": 4}, "mean_difference": -0.25, "mean_absolute_difference_as_percent_of_the_mean_size": 20.6, "mean_absolute_difference_in_changes_between_members_as_percent_of_their_mean_size": 56.4}}}]}